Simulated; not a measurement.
{"formula": "RbLi2Cd2F7", "space_group": "I4/mmm", "property": "spin–orbit splittings at the band edges", "method": {"name": "r²SCAN with spin–orbit coupling", "program": "dft", "known_error": "In our tests on 11 semiconductors with no atom heavier than tellurium, r²SCAN's split-off energies were typically 5% under the measured ones (in Carrier and Wei, arXiv:cond-mat/0403409), while its gaps are usually too narrow, and its spin splittings have had only one test against measurement (Sakano et al., arXiv:1205.3005)."}, "notes": ["The bands, and so the gap, were made self-consistent with spin–orbit coupling, with no atom moved.", "The crystal has an inversion, which with time reversal keeps every level twofold, so no band's spins are split.", "Coordinates of k are in the reciprocal axes of the conventional cell.", "The remaining notes are on the crystal's structure and ground state.", "The gap of a halide in r²SCAN is typically 25 to 35% too narrow, by our tests."], "values": {"r²SCAN_gap_without_the_coupling_eV": 4.15, "r²SCAN_gap_with_the_coupling_eV": 4.14, "valence_top_at": "near k = (0.5, 0.5, 0.04)", "conduction_bottom_at": "Γ", "valence_spin_splitting_meV": 0, "valence_spin_splitting_coefficient_α_eV_Å": 0, "conduction_spin_splitting_meV": 0, "conduction_spin_splitting_coefficient_α_eV_Å": 0}, "structure": {"cell": {"a": 4.368, "c": 17.7}, "sites": [["Rb", "2a", 0, 0, 0], ["Li", "4d", 0, 0.5, 0.25], ["Cd", "4e", 0, 0, 0.3761], ["F", "2b", 0, 0, 0.5], ["F", "4e", 0, 0, 0.2518], ["F", "8g", 0, 0.5, 0.1308]], "relaxed_in": "r²SCAN", "starting_structure": "a calculated one from the Alexandria database"}, "ground_state": {"method": "r²SCAN", "program": "dft", "energy_above_hull_meV_per_atom": 83, "magnetic_order": "none"}, "notes_on_the_results": {"notes": ["Without the coupling, neither edge is a threefold level that lies clear of the other bands, so no split-off energy is given."]}, "run_times": {"this_property": ["r²SCAN+SOC single point with band energies (12 atoms, 64 k-points, with a search for the band edges over many further k-points): 13 s on 16 vCPUs (Intel Xeon)."]}}